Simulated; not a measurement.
{"formula": "Tb6CoTe2", "space_group": "Pmc2_1", "property": "orbital make-up of the electronic states", "method": {"name": "r²SCAN+rVV10, with Löwdin's projections of the states", "program": "our DFT code", "known_error": "In our tests on 61 crystals, our DFT code and VASP agreed within 0.05 eV on a centre and 1 point on a share nine times in ten, but another choice of orbitals often changes a share by 10 to 60% of itself, and typically moves a centre by 0.1 eV, or by 0.3 for an early metal's d and 0.7 for a metal's p."}, "notes": ["Our DFT code projects the states on free atoms' orbitals, made orthogonal by Löwdin's method, and our own script averages over energy, so counts and shares are approximate.", "A shell's centre is the mean energy of the middle 80% of its filled states, over all its element's atoms, and its marks are the means around their 10% and 90% points. Its count includes its share of the bonds, so a formally empty shell has one too.", "Energies are from the Fermi level, and states are counted down to −12 eV, or −17 for Tb 5d, Te 5s and Te 5p. A shell may have gaps between its marks, so its centre is a mean and needn't be a level. Weight in a distant band can pull a mark far out, and the centre too.", "Densities of states are of both spins, and are converged to about 5%, except beside narrow peaks and in dips. Those at the Fermi level are averaged over about 0.1 eV, so beside a steep edge they take in its tail.", "The rest of the states lies in shells that aren't named, such as most elements' outer s, or in no orbital, as between the atoms. Most metals' empty p shells aren't projected on, so their neighbours' counts and shares take in part of that weight.", "The d shell of Tb is wide enough to take in part of the neighbours' states, so its weight in the filled states and at the Fermi level can be too high.", "These states are calculated without spin–orbit coupling, which would split Te 5p.", "The remaining notes are on the crystal's structure and ground state.", "Tb is calculated as trivalent, with its 4f electrons held in the core, so their moment and levels are left out. Its PAW file is pslibrary's, regenerated with an added f projector that was set by agreement with VASP.", "The ground state's values with spin–orbit coupling are our DFT code's without it, plus the changes that VASP finds in r²SCAN, since our DFT code can't add it with our PAW files that hold 4f electrons in the core.", "r²SCAN+rVV10 can give a metal moments that are too large, or that the real one lacks, and can choose the wrong order."], "structure": {"cell": {"a": 3.925, "b": 14.325, "c": 8.395}, "sites": [["Tb", "2a", 0, 0.0448, 0], ["Tb", "2a", 0, 0.2498, 0.3856], ["Tb", "2a", 0, 0.4451, 0.9805], ["Tb", "2b", 0.5, 0.1357, 0.6788], ["Tb", "2b", 0.5, 0.2459, 0.0251], ["Tb", "2b", 0.5, 0.3687, 0.6621], ["Co", "2a", 0, 0.2699, 0.8058], ["Te", "2b", 0.5, 0.0825, 0.2952], ["Te", "2b", 0.5, 0.4164, 0.2832]], "relaxed_in": "r²SCAN+rVV10", "starting_structure": "a calculated one from the Materials Project"}, "values": {"filled_shells": {"Tb 5d": {"electrons_per_atom": 2.3, "centre_eV": -1.68, "lower_mark_eV": -5.3, "upper_mark_eV": -0.2}, "Co 3d": {"electrons_per_atom": 7.9, "centre_eV": -1.76, "lower_mark_eV": -2.3, "upper_mark_eV": -0.8}, "Te 5s": {"electrons_per_atom": 1.6, "centre_eV": -12.52, "lower_mark_eV": -12.8, "upper_mark_eV": -11.4}, "Te 5p": {"electrons_per_atom": 4.3, "centre_eV": -4.36, "lower_mark_eV": -5.4, "upper_mark_eV": -2.5}}, "states_at_the_fermi_level_per_eV_per_atom": 0.68, "mean_states_per_eV_per_atom_in_ranges_from_the_fermi_level": {"−1.5 to 0 eV": 0.91, "−0.3 to 0 eV": 0.84, "0 to 0.3 eV": 0.79, "0 to 1.5 eV": 0.81}, "shares_at_the_fermi_level_percent": {"Tb 5d": 78, "Co 3d": 7, "Te 5p": 2, "the rest": 13}, "states_at_the_fermi_level_per_eV_per_atom_of_its_element": {"Tb 5d": 0.8, "Co 3d": 0.45, "Te 5s": 0.007, "Te 5p": 0.052}}, "ground_state": {"method": "r²SCAN+rVV10", "program": "our DFT code", "energy_above_hull_meV_per_atom": 6, "magnetic_order_without_4f_moments": "antiferromagnetic"}, "notes_on_the_results": {"notes": ["Within 1.5 eV of the Fermi level the density of states, per eV and atom and averaged over about 0.1 eV, is highest (1.34) at −1.45 eV. It stays above half of that from −2.33 to +0.93 eV, which reaches beyond those 1.5 eV. Within 1.5 eV of the Fermi level it is lowest (0.64) at +1.00 eV.", "The remaining notes are on the crystal's structure and ground state.", "The crystal's relaxation began in space group P-62m with 9 atoms in the primitive cell, and didn't keep that symmetry.", "Its lanthanide's own metal may have a lower magnetic order or stacking than we have counted, which could raise the energy above the hull slightly."]}, "run_times": {"this_property": ["Our DFT code, r²SCAN+rVV10 single point with density of states, with its SCF unconverged (36 atoms, 135 k-points, 408-point k-mesh for the density of states, spin-polarised): 30 min on 16 vCPUs (AMD EPYC).", "Our DFT code, r²SCAN+rVV10 single point with density of states (36 atoms, 135 k-points, 408-point k-mesh for the density of states, spin-polarised): 71 min on 32 vCPUs (AMD EPYC).", "Together these used 46 vCPU-hours."]}}